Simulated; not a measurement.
{"formula": "CaS", "space_group": "Fm-3m", "property": "the optical frequencies, with the atoms that move in each", "method": {"name": "lattice dynamics at Γ, starting from the crystal as relaxed in revPBE+D3", "program": "our DFT code", "run_in": "revPBE+D3", "as_run": ["Our DFT code calculated the vibrations at Γ by perturbation theory in revPBE+D3, for the relaxed crystal."], "in_general": "The harmonic frequencies at the zone centre of the primitive cell are calculated in the ground state's own method and magnetic order, for a metal or an insulator. They leave out the longitudinal shift, anharmonicity and the rest of the zone, so they can't show that a crystal is stable. Against 15 or more crystals' measurements, r²SCAN's and HSE06's highest frequency was typically 2 or 3% off, more if soft. Our DFT code gives the force constants, or VASP the forces on displaced atoms, from which our own scripts take them. The scripts impose the crystal's symmetry and the acoustic sum rule, and find the modes."}, "notes": ["Our DFT code calculated the vibrations at Γ by perturbation theory in revPBE+D3, for the relaxed crystal."], "values": {"lowest_optical_vibration_at_Γ_in_cm⁻¹": 241, "highest_vibration_at_Γ_without_the_longitudinal_shift_in_cm⁻¹": 241}, "structure": {"cell": {"a": 5.616}, "sites": [["Ca", "4a", 0, 0, 0], ["S", "4b", 0.5, 0.5, 0.5]], "relaxed_in": "revPBE+D3", "starting_structure": "a measured one from the Crystallography Open Database"}, "notes_on_the_results": {"notes": ["Optical vibrations at Γ in cm⁻¹: 241 (×3). Its kinetic energy is 56% S and 44% Ca. In a polar crystal these are the transverse frequencies.", "Each element's frequency in cm⁻¹, if one of its atoms moved in every primitive cell, all in step, with the other atoms held, as a root mean square over sites and directions: Ca 161 and S 180. That leaves out the forces between an atom and its own copies, the nearest 4.0 Å away, so an atom that moved alone could be far faster. The root mean square of all the frequencies at Γ, with the three acoustic ones as zero, is 171 cm⁻¹."]}, "run_times": {"this_calculation": ["Our DFT code, revPBE+D3 DFPT Γ-point phonons with their ground state (2 atoms, 6×6×6 k-mesh): 2 s on 4 vCPUs (AMD EPYC)."]}}